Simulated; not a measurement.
{"formula": "C13H12N4O2S2", "space_group": "P-1", "property": "orbital make-up of the electronic states", "method": {"name": "r²SCAN+rVV10, with Löwdin's projections of the states", "program": "our DFT code", "known_error": "In our tests on 61 crystals, our DFT code and VASP agreed within 0.05 eV on a centre and 1 point on a share nine times in ten, but another choice of orbitals often changes a share by 10 to 60% of itself, and typically moves a centre by 0.1 eV, or by 0.3 for an early metal's d and 0.7 for a metal's p."}, "notes": ["Our DFT code projects the states on free atoms' orbitals, made orthogonal by Löwdin's method, and our own script averages over energy, so counts and shares are approximate.", "A shell's centre is the mean energy of the middle 80% of its filled states, over all its element's atoms, and its marks are the means around their 10% and 90% points. Its count includes its share of the bonds, so a formally empty shell has one too.", "What a shell has below the lowest energy that is counted, as in the 2s bands of N, O and F, is left out, so its count can be short.", "Energies are from the valence-band top, and states are counted down to −12 eV. A shell may have gaps between its marks, so its centre is a mean and needn't be a level. Weight in a distant band can pull a mark far out, and the centre too.", "The shares of the highest filled and the lowest empty state are means over any states that are degenerate with them. Those within 0.3 eV can differ, since a flatter band nearby can outweigh that state.", "The rest of the states lies in shells that aren't named, such as most elements' outer s, or in no orbital, as between the atoms.", "The remaining notes are on the crystal's structure and ground state.", "In a crystal of molecules, the gap in r²SCAN+rVV10 was typically 35 to 45% narrower than by G₀W₀ in our tests."], "structure": {"cell": {"a": 5.853, "b": 9.454, "c": 12.575, "alpha": 72.33, "beta": 86.47, "gamma": 80.44}, "sites": [["C", "2i", 0.0132, 0.0983, 0.3084], ["C", "2i", 0.0462, 0.1629, 0.3969], ["C", "2i", 0.0979, 0.2777, 0.5722], ["C", "2i", 0.1175, 0.6971, 0.4776], ["C", "2i", 0.1601, 0.2813, 0.8747], ["C", "2i", 0.1475, 0.9594, 0.813], ["C", "2i", 0.1433, 0.7555, 0.565], ["C", "2i", 0.1297, 0.5142, 0.1106], ["C", "2i", 0.2638, 0.139, 0.4455], ["C", "2i", 0.2861, 0.1952, 0.5334], ["C", "2i", 0.3042, 0.984, 0.8913], ["C", "2i", 0.2814, 0.3694, 0.1181], ["C", "2i", 0.2967, 0.5647, 0.3543], ["H", "2i", 0.1215, 0.3221, 0.6398], ["H", "2i", 0.2235, 0.9697, 0.9735], ["H", "2i", 0.1859, 0.2914, 0.0976], ["H", "2i", 0.1776, 0.4825, 0.3719], ["H", "2i", 0.2422, 0.6575, 0.2797], ["H", "2i", 0.312, 0.7385, 0.6016], ["H", "2i", 0.3479, 0.3154, 0.2026], ["H", "2i", 0.4111, 0.0769, 0.4143], ["H", "2i", 0.4521, 0.1762, 0.5732], ["H", "2i", 0.4285, 0.3888, 0.0608], ["H", "2i", 0.463, 0.9037, 0.8977], ["H", "2i", 0.471, 0.51, 0.3422], ["O", "2i", 0.0752, 0.9764, 0.1892], ["O", "2i", 0.3115, 0.6188, 0.447], ["N", "2i", 0.0203, 0.7629, 0.0658], ["N", "2i", 0.182, 0.0152, 0.2708], ["N", "2i", 0.196, 0.8826, 0.7426], ["N", "2i", 0.1844, 0.6458, 0.0579], ["S", "2i", 0.1419, 0.4751, 0.8244], ["S", "2i", 0.4004, 0.1671, 0.8415]], "relaxed_in": "r²SCAN+rVV10", "starting_structure": "a measured one from the Crystallography Open Database"}, "values": {"filled_shells": {"C 2p": {"electrons_per_atom": 2.7, "centre_eV": -5.21, "lower_mark_eV": -9.2, "upper_mark_eV": -1.5}, "H 1s": {"electrons_per_atom": 0.7, "centre_eV": -5.5, "lower_mark_eV": -9.0, "upper_mark_eV": -3.0}, "O 2p": {"electrons_per_atom": 4.1, "centre_eV": -5.22, "lower_mark_eV": -9.5, "upper_mark_eV": -1.6}, "N 2p": {"electrons_per_atom": 3.4, "centre_eV": -4.05, "lower_mark_eV": -9.8, "upper_mark_eV": -1.3}, "S 3p": {"electrons_per_atom": 3.8, "centre_eV": -3.58, "lower_mark_eV": -7.8, "upper_mark_eV": -0.7}}, "shares_within_0.3_eV_of_the_valence_band_top_percent": {"C 2p": 67, "O 2p": 24, "N 2p": 3, "H 1s": 3, "S 3p": 2, "the rest": 1}, "shares_within_0.3_eV_of_the_conduction_band_bottom_percent": {"C 2p": 53, "N 2p": 22, "S 3p": 9, "O 2p": 8, "H 1s": 2, "the rest": 6}, "shares_of_the_highest_filled_state_percent": {"C 2p": 70, "O 2p": 25, "H 1s": 3, "N 2p": 1, "the rest": 1}, "shares_of_the_lowest_empty_state_percent": {"C 2p": 50, "N 2p": 24, "O 2p": 10, "S 3p": 8, "H 1s": 2, "the rest": 5}}, "ground_state": {"method": "r²SCAN+rVV10", "program": "our DFT code", "energy_above_hull_meV_per_atom": 303, "magnetic_order": "none"}, "notes_on_the_results": {"notes": ["The remaining notes are on the crystal's structure and ground state.", "Its volume ends 8% smaller than in the measured structure from which it began. The calculation leaves out thermal and zero-point expansion."]}, "run_times": {"this_property": ["Our DFT code, r²SCAN+rVV10 single point with density of states (66 atoms, 45 k-points, 350-point k-mesh for the density of states): 7.1 min on 16 vCPUs (Intel Xeon)."]}}